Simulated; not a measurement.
{"formula": "Y4GeSeS2", "space_group": "P2/m", "property": "band gap", "method": {"name": "HSE06, without phonons or spin–orbit coupling", "program": "dft", "known_error": "In our tests HSE06 closed several narrow gaps, of up to 0.3 eV, and an optical one of 0.75 eV. A zero can also be false where the real crystal has a lower symmetry."}, "notes": ["The calculation keeps the crystal's symmetry, so it could miss a gap that needs orbitals or charges to order, or atoms to pair."], "values": {"band_gap_eV": 0.0}, "structure": {"cell": {"a": 6.936, "b": 4.022, "c": 7, "beta": 109.43}, "sites": [["Y", "2m", 0.2581, 0, 0.763], ["Y", "2n", 0.2506, 0.5, 0.2429], ["Ge", "1a", 0, 0, 0], ["Se", "1f", 0, 0.5, 0.5], ["S", "1e", 0.5, 0.5, 0], ["S", "1g", 0.5, 0, 0.5]], "relaxed_in": "r²SCAN", "starting_structure": "a calculated one from the Alexandria database"}, "ground_state": {"method": "r²SCAN", "program": "dft", "energy_above_hull_meV_per_atom": 19, "band_gap_eV": 0.0, "magnetic_order": "none"}, "run_times": {"this_property": ["HSE06 single point with band energies (8 atoms, 80 k-points, bands at 6 k-points): 21 s on 16 vCPUs (AMD EPYC)."]}}